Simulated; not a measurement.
{"formula": "InI", "space_group": "Cmcm", "property": "the electronic and static permittivities, Born charges and optical vibrations at Γ", "method": {"name": "the dielectric response, starting from the crystal as relaxed in r²SCAN+D4", "program": "our DFT code", "run_in": "r²SCAN+D4", "as_run": ["Our DFT code calculated the response to a field by perturbation theory in r²SCAN, and the vibrations at Γ from displacements in r²SCAN+D4, for the relaxed crystal."], "by_quantity": ["birefringence: r²SCAN, of the electrons alone, at long wavelengths; in size", "electronic permittivity: r²SCAN", "refractive index: r²SCAN, of the electrons alone, at long wavelengths"], "in_general": "Perturbation theory gives the electronic permittivity and, except in most magnets, the Born charges. Where it can't take the ground state's functional, another stands in. Harmonic vibrations give the ions' part. Against measurements, r²SCAN's electronic permittivity was typically 5% off (HSE06's 2%), at worst 31% high or 66% low, and the top frequency 3%. Across 120 crystals, r²SCAN's static permittivity was typically 4% off below 20, and 21% above. Our DFT code gives the electrons' response and force constants. A repeat uses VASP. Our own scripts take slopes where runs give only forces or Berry phases, impose symmetry and sum rules, find the modes, and apply Gonze and Lee's formulas."}, "notes": ["Our DFT code calculated the response to a field by perturbation theory in r²SCAN, and the vibrations at Γ from displacements in r²SCAN+D4, for the relaxed crystal."], "caution": "Some of these results are doubtful; see the notes after them.", "structure": {"cell": {"a": 4.855, "b": 12.743, "c": 4.756}, "sites": [["In", "4c", 0, 0.1011, 0.25], ["I", "4c", 0, 0.3532, 0.25]], "relaxed_in": "r²SCAN+D4", "starting_structure": "a measured one from the Crystallography Open Database"}, "values": {"electronic_permittivity": "8.69 (in r²SCAN)", "static_permittivity": 47.2, "refractive_index": "2.949 (in r²SCAN)", "birefringence": "0.23 (in r²SCAN)", "lowest_optical_vibration_at_Γ_in_cm⁻¹": 19, "highest_vibration_at_Γ_without_the_longitudinal_shift_in_cm⁻¹": 86, "highest_vibration_at_Γ_with_the_longitudinal_shift_in_cm⁻¹": 109}, "notes_on_the_results": {"notes": ["Electronic permittivity ε∞, with the ions held: 8.04 along a, 8.66 along b and 9.39 along c, with a mean of 8.69. Well below the gap and above the vibrations, the mean gives a refractive index of 2.949, and the birefringence is 0.230.", "Born charges in e, as means over directions: In +2.56, I −2.56.", "Static permittivity, with the ions free and the cell held: 43.0 along a, 31.4 along b and 67.1 along c, with a mean of 47.2. Of the 38.5 that the ions add to the mean, 19.2 comes from the vibration at 35 cm⁻¹ (kinetic energy 53% In and 47% I), 11.7 from that at 45 cm⁻¹ (53% In and 47% I) and 7.58 from that at 57 cm⁻¹ (53% In and 47% I). The polar vibrations' mean frequency, weighted by what each adds and taken over inverse squares, is 40 cm⁻¹.", "Optical vibrations at Γ, without the longitudinal shift, in cm⁻¹: 19, 35*, 39, 45*, 57, 57*, 64, 64, 86. Those marked * are infrared-active. The lowest one's kinetic energy is 98% In, and the highest one's 54% I and 46% In. With the field that a long polar wave brings, the highest frequency in any direction is 109 cm⁻¹, and that vibration's kinetic energy is 53% In and 47% I.", "The lowest frequency is too near zero to tell whether the crystal would distort, since for such a vibration a real one under 20 cm⁻¹ can't be told from an imaginary one."], "on_the_method": {"caveats": ["The lowest frequency is too near zero to tell whether the crystal would distort, since for such a vibration a real one under 20 cm⁻¹ can't be told from an imaginary one."]}}, "run_times": {"this_calculation": ["Our DFT code, r²SCAN+D4 finite-difference Γ-point phonons with their ground state (4 atoms, 120 k-points): 13 s on 16 vCPUs (Intel Xeon).", "Our DFT code, r²SCAN DFPT permittivity and Born charges with their ground state (4 atoms, 120 k-points, 720-point k-mesh for the field's response in a reduced basis): 5.8 min on 4 vCPUs (Intel Xeon).", "Together these used 26 vCPU-minutes."]}}